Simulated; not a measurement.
{"formula": "AgZn2", "space_group": "Cmcm", "property": "orbital make-up of the electronic states", "method": {"name": "r²SCAN, with Löwdin's projections of the states", "program": "our DFT code", "known_error": "In our tests on 61 crystals, our DFT code and VASP agreed within 0.05 eV on a centre and 1 point on a share nine times in ten, but another choice of orbitals often changes a share by 10 to 60% of itself, and typically moves a centre by 0.1 eV, or by 0.3 for an early metal's d and 0.7 for a metal's p."}, "notes": ["Our DFT code projects the states on free atoms' orbitals, made orthogonal by Löwdin's method, and our own script averages over energy, so counts and shares are approximate.", "A shell's centre is the mean energy of the middle 80% of its filled states, over all its element's atoms, and its marks are the means around their 10% and 90% points. Its count includes its share of the bonds, so a formally empty shell has one too.", "In our tests against measurement (in arXiv:1505.05245 and arXiv:2007.11150), r²SCAN put the d states of Zn and Cd 1.6 to 3.2 eV too high.", "Energies are from the Fermi level, and states are counted down to −12 eV, or −17 for Zn 3d. A shell may have gaps between its marks, so its centre is a mean and needn't be a level. Weight in a distant band can pull a mark far out, and the centre too.", "Densities of states are of both spins, and are converged to about 5%, except beside narrow peaks and in dips. Those at the Fermi level are averaged over about 0.1 eV, so beside a steep edge they take in its tail."], "caution": "Some of these results are doubtful; see the notes after them.", "structure": {"cell": {"a": 8.569, "b": 4.776, "c": 4.416}, "sites": [["Ag", "4c", 0, 0.1896, 0.25], ["Zn", "8g", 0.1739, 0.6707, 0.25]], "relaxed_in": "r²SCAN", "starting_structure": "a calculated one from the Alexandria database"}, "values": {"filled_shells": {"Ag 4d": {"electrons_per_atom": 9.9, "centre_eV": -5.39, "lower_mark_eV": -6.8, "upper_mark_eV": -4.3}, "Zn 3d": {"electrons_per_atom": 10.0, "centre_eV": -7.8, "lower_mark_eV": -8.3, "upper_mark_eV": -7.1}}, "states_at_the_fermi_level_per_eV_per_atom": 0.23, "mean_states_per_eV_per_atom_in_ranges_from_the_fermi_level": {"−1.5 to 0 eV": 0.28, "−0.3 to 0 eV": 0.25, "0 to 0.3 eV": 0.23, "0 to 1.5 eV": 0.19}, "shares_at_the_fermi_level_percent": {"Ag 4d": 5, "Zn 3d": 1, "the rest": 94}, "states_at_the_fermi_level_per_eV_per_atom_of_its_element": {"Ag 4d": 0.034, "Zn 3d": 0.005}}, "ground_state": {"method": "r²SCAN", "program": "our DFT code", "energy_above_hull_meV_per_atom": 9, "magnetic_order": "none"}, "notes_on_the_results": {"notes": ["Within 1.5 eV of the Fermi level the density of states, per eV and atom and averaged over about 0.1 eV, is highest (0.30) at −0.75 eV. Within 1.5 eV of the Fermi level it is lowest (0.14) at +0.90 eV.", "The rest of the states lies in shells that aren't named, such as most elements' outer s, or in no orbital, as between the atoms. At the Fermi level it is so large that the named shells are a poor description. Most metals' empty p shells aren't projected on, so their neighbours' counts and shares take in part of that weight.", "The remaining notes are on the crystal's structure and ground state.", "The crystal lies 9 meV per atom above another structure of this formula, one built by analogy with a form of AgBe₂, in space group Fd-3m."]}, "run_times": {"this_property": ["Our DFT code, r²SCAN single point with density of states (6 atoms, 648 k-points, 3,840-point k-mesh for the density of states): 13 s on 16 vCPUs (AMD EPYC)."]}}